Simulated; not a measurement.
{"material": "amorphous Ti₃₀Nb₂₆Ta₂₄Hf₂₀ oxide", "nominal_atomic_percent": {"Hf": 6.15, "Nb": 8.0, "O": 69.23, "Ta": 7.38, "Ti": 9.23}, "how_its_cells_were_made": "The learned potential PET-MAD-S 1.6 cooled 6 melts of about 101 atoms (starting temperature 3000 to 4100 K) at 67 to 91 K/ps, with its pressure corrected to DFT's, to 45% of their starting temperature, and then to 300 K in a few ps. VASP, in r²SCAN+rVV10 without spin, then relaxed each glass's atoms and volume at 0 K. Springs kept the hot anions from pairing. So fast a quench leaves more disorder than a real glass has, and the composition may really crystallise or unmix.", "cell": "Number 5 of 6. One cell's values scatter about the glass's.", "atoms_in_the_cell": {"Hf": 6, "Nb": 8, "O": 70, "Ta": 8, "Ti": 9}, "structure": {"method": "A learned potential's quench, last relaxed in r²SCAN+rVV10 by our DFT code.", "cubic_cell_side_angstrom": 11.04, "positions_angstrom": {"Hf": [[5.47, 7.15, 1.08], [2.11, 5.86, 7.09], [10.5, 9.48, 10.35], [7.12, 10.95, 3.7], [7.47, 9.4, 9.44], [8.14, 1.19, 7.13]], "Nb": [[1.79, 7.16, 3.53], [7.71, 3.61, 4.56], [4.07, 3.14, 8.2], [6.53, 6.88, 4.07], [4.96, 7.34, 8.98], [0.68, 2.69, 4.89], [5.36, 1.93, 2.05], [9.88, 4.83, 6.53]], "O": [[10.93, 7.47, 3.61], [1.31, 5.16, 8.83], [8.39, 8.62, 6.28], [10.72, 4.12, 10.76], [10.51, 6.64, 6.56], [1.4, 1.7, 6.24], [8.69, 10.65, 10.54], [2.12, 3.01, 3.85], [9.75, 3.34, 5.16], [2.93, 8.67, 3.78], [4.56, 9.29, 6.64], [7.35, 10.47, 7.7], [10.17, 8.61, 1.08], [4.33, 9.18, 1.42], [2.04, 6.58, 5.24], [1.91, 10.89, 2.26], [0.2, 0.15, 0.22], [2.47, 10.78, 7.45], [3.84, 6.98, 10.74], [0.08, 2.29, 9.26], [4.61, 1.48, 7.4], [7.23, 0.48, 1.7], [8.57, 3.51, 2.83], [5.83, 3.66, 8.84], [3.53, 3.9, 9.9], [3.98, 9.07, 9.21], [1.91, 7.87, 7.62], [4.14, 0.7, 0.98], [5.62, 5.16, 1.06], [9.0, 9.85, 3.21], [8.25, 5.18, 5.72], [6.42, 8.18, 8.08], [5.16, 0.15, 3.1], [2.46, 5.49, 2.92], [6.18, 6.21, 9.89], [6.51, 2.16, 3.61], [8.55, 7.21, 4.15], [1.16, 8.26, 10.1], [6.27, 2.55, 0.44], [8.13, 1.86, 9.13], [2.31, 2.22, 8.71], [3.99, 6.35, 7.87], [5.98, 8.64, 10.68], [6.03, 11.03, 5.65], [8.18, 4.4, 10.73], [8.53, 0.49, 5.1], [3.37, 4.17, 6.88], [7.28, 2.68, 6.14], [0.72, 4.37, 6.13], [10.11, 1.12, 7.21], [6.01, 7.22, 5.77], [6.08, 0.07, 10.17], [4.02, 3.13, 2.2], [10.98, 1.22, 3.9], [0.42, 10.35, 8.69], [1.84, 7.58, 1.56], [9.11, 8.42, 9.39], [9.56, 5.91, 1.66], [5.01, 7.08, 3.02], [2.7, 10.7, 10.3], [1.89, 5.03, 0.46], [1.83, 2.52, 0.62], [10.82, 9.5, 5.39], [3.24, 0.14, 4.67], [7.35, 7.54, 1.9], [6.61, 9.07, 4.27], [9.13, 2.25, 0.48], [9.38, 4.18, 8.17], [6.51, 4.97, 3.96], [0.22, 3.8, 2.4]], "Ta": [[6.35, 4.36, 10.55], [9.25, 7.63, 2.32], [4.55, 10.2, 10.81], [6.51, 9.16, 6.26], [3.48, 10.24, 2.95], [9.71, 4.02, 1.43], [4.03, 0.01, 6.34], [1.55, 3.64, 9.97]], "Ti": [[9.46, 3.07, 9.66], [7.74, 1.07, 0.07], [2.19, 3.89, 2.15], [2.05, 9.29, 8.62], [0.78, 1.02, 7.91], [2.02, 6.85, 0.01], [10.06, 10.77, 4.36], [1.8, 0.65, 0.58], [9.82, 7.95, 5.46]]}}, "density": {"method": "The volume that VASP's r²SCAN+rVV10 gave after the learned potential's quench.", "known_error": "It was 4% from the measured density (root mean square) in 45 oxide glasses and dense films.", "g_per_cm3": 5.94}, "thermal_conductivity": {"method": "Calculated by the harmonic theory of Allen and Feldman, in r²SCAN+rVV10 without spin, by our plane-wave PAW DFT code. That relaxed the cell's atoms again at its volume, to 0.003 eV/Å, and found its force constants by perturbation theory, at 500 eV and Γ. They were interpolated to 4×4×4 wavevectors, with the long-ranged forces of the Born charges. A mode's diffusivity sums its couplings to the others by the heat flux, and we gave that sum's delta function a Gaussian's standard deviation of 1.1 meV, which is four spacings of the lower half of the modes. The modes have Bose–Einstein statistics, and the structure is frozen at every temperature. Anharmonicity, the long free paths of sound waves, any electrons' heat and a film's interfaces are left out.", "known_error": "It usually reads low, and it failed its check on films. For about 55 bulk oxide glasses at room temperature, it gave a median 0.8 of the measured value, and 0.65 to 1.1 for eight in ten. About a quarter of those were measured as diffusivities, which we multiplied by our own heat capacities. For 19 oxide and nitride films the median was 0.8 too, but that range was 0.5 to 1.6, and it predicted the changes between one laboratory's films no better than assuming none. In–Zn and In–Ga–Zn oxides read 0.45 to 0.75, and no oxide of Hf or Zr could be checked. Other temperatures are nearly unchecked, and the cold values can be much lower still, as Si₃N₄'s was at 100 K.", "cautions": ["Some of these results are doubtful; see the notes after them."], "at_300_k_w_per_m_k": 0.757, "along_x_y_and_z_at_300_k_w_per_m_k": [0.66, 0.82, 0.791], "by_temperature_w_per_m_k": {"100 K": 0.385, "150 K": 0.523, "200 K": 0.625, "250 K": 0.701, "300 K": 0.757, "400 K": 0.831, "500 K": 0.874, "600 K": 0.901}, "notes_on_the_results": {"cautions": ["In this cell, some interpolated modes away from Γ are imaginary, and are left out.", "In this cell, halving or doubling the Gaussian changes the value at 100 K by 10%."]}}, "dielectric_response": {"method": "Perturbation theory in r²SCAN+rVV10 by our DFT code, on a shifted 2×2×2 mesh, with the ions' part from the harmonic modes at Γ. One soft mode can dominate that part in a cell.", "known_error": "These weren't themselves checked against measurements. In 356 oxide cells both constants were a median 2% above those of a method in VASP, whose static constant erred by about 25% against measured oxides. That one was 1.6 to 1.8 times too high for five of nine films with much La or Zr, and only 0.4 to 0.6 of the four highest measured constants, those of Nb₂O₅, SrTa₂O₆, LaLuO₃ and a bismuth borate.", "electronic_dielectric_constant": 4.54, "static_dielectric_constant": 21.2, "mean_born_charges_e": {"Hf": 5.45, "Nb": 5.95, "O": -2.5, "Ta": 6.11, "Ti": 5.06}}, "run_times": ["r²SCAN+rVV10 relaxation, perturbation theory with a field and Allen–Feldman sums in our DFT code (101 atoms): 747 s on 16 vCPUs (AMD EPYC)."]}